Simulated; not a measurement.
{"formula": "YAg3Sc2S6", "space_group": "C2/m", "property": "Bader charges", "method": {"name": "r²SCAN, with Bader's analysis of the density", "program": "our DFT code", "known_error": "In our tests on over 100 crystals, our DFT code's and VASP's mean charges of an element differed by 0.01 e in the median, and by about 0.3 e at most, in perchlorates, where our DFT code's match a calculation with all the electrons."}, "notes": ["Sites are numbered by element in the order of the structure's list, and are given only where an element's atoms differ by 0.05 e or more.", "A Bader charge is not an oxidation state: in a salt it's usually smaller, and in an alloy it also counts how the atoms share the space.", "Our own script averages the atoms' charges, and gives any maximum of the density on a bond between two like atoms of a non-metal or metalloid to those atoms.", "The remaining notes are on the crystal's structure and ground state.", "r²SCAN puts Cu's and Ag's filled d levels too high, so such a compound's gap is typically 0.6 to 1.1 eV too narrow, and can close."], "structure": {"cell": {"a": 15.449, "b": 3.847, "c": 9.164, "beta": 107.83}, "sites": [["Ag", "2a", 0, 0, 0], ["Ag", "4i", 0.3257, 0, 0.5852], ["Y", "2c", 0, 0, 0.5], ["Sc", "4i", 0.3317, 0, 0.1579], ["S", "4i", 0.1603, 0, 0.0236], ["S", "4i", 0.1827, 0, 0.652], ["S", "4i", 0.4934, 0, 0.7072]], "relaxed_in": "r²SCAN", "starting_structure": "a calculated one from the Alexandria database"}, "values": {"mean_charges_e": {"Ag": 0.45, "Y": 2.01, "Sc": 1.89, "S": -1.19}, "charges_of_unlike_sites_e": {"Ag1": 0.49, "Ag2": 0.43, "S1": -1.16, "S2": -1.17, "S3": -1.23}, "mean_basin_volumes_Å3": {"Ag": 21.6, "Y": 14.0, "Sc": 10.2, "S": 26.7}}, "ground_state": {"method": "r²SCAN", "program": "our DFT code", "energy_above_hull_meV_per_atom": 31, "magnetic_order": "none"}, "run_times": {"this_property": ["Our DFT code, r²SCAN single point with Bader charges (12 atoms, 160 k-points): 24 s on 4 vCPUs (AMD EPYC)."]}}